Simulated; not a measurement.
{"formula": "K2Y2ZrSe6", "space_group": "C2/m", "property": "refractive index and optical absorption", "method": {"name": "r²SCAN+rVV10 by independent particles, moved to HSE06's gap, without excitons, local fields, phonons or spin–orbit coupling", "program": "dft", "known_error": "In our tests on 54 crystals with direct gaps over 1.2 eV, it missed the refractive index measured below the gap by 3% on average, while Abbe numbers were about a quarter too high, and absorption near the edge was often only half the measured."}, "notes": ["The onsets share the error of HSE06's gap. In our tests on 150 semiconductors to which it gave 1 to 4 eV, HSE06 missed the measured gap by 0.3 eV on average, and was up to about 1 eV too narrow in ionic ones.", "Coordinates of k are in the reciprocal axes of the conventional cell.", "The remaining notes are on the crystal's structure and ground state.", "The gap in r²SCAN+rVV10 is typically 20 to 30% too narrow, by our tests."], "caution": "Some of these results are doubtful; see the notes after them.", "values": {"refractive_index_at_long_wavelengths": 2.39, "electronic_permittivity": 5.72, "refractive_index_at_589_nm": 2.63, "refractive_index_at_589_nm_by_polarisation": {"perpendicular to the ab plane": 2.4, "along a": 2.73, "along b": 2.75}, "birefringence_at_long_wavelengths": 0.217, "birefringence_at_589_nm": 0.347, "abbe_number": null, "onset_of_direct_absorption_at_1_per_μm_eV": 2.86, "onset_above_band_gap_eV": 0.66, "onset_of_direct_absorption_at_10_per_μm_eV": 2.96, "direct_absorption_at_589_nm_per_μm": 0, "efficiency_of_an_ideal_solar_cell_0.5_μm_thick_by_direct_absorption_percent": 4.9}, "structure": {"cell": {"a": 7.032, "b": 12.095, "c": 8.05, "beta": 107.37}, "sites": [["K", "4g", 0, 0.1706, 0], ["Y", "4h", 0, 0.3331, 0.5], ["Zr", "2c", 0, 0, 0.5], ["Se", "4i", 0.2487, 0, 0.2982], ["Se", "8j", 0.2296, 0.1586, 0.7033]], "relaxed_in": "r²SCAN+rVV10", "starting_structure": "a calculated one from the Alexandria database"}, "ground_state": {"method": "r²SCAN+rVV10", "program": "dft", "energy_above_hull_meV_per_atom": 12, "magnetic_order": "none"}, "notes_on_the_results": {"notes": ["Every transition is moved up by 0.53 eV, which makes the least direct gap 2.75 eV, as in HSE06. The band gap in HSE06 is 2.20 eV, and without phonons nothing is absorbed between the two.", "The transition across r²SCAN+rVV10's least direct gap, at the zone-boundary point k = (0, 1, 0), is forbidden or nearly so: its Kane energy 2|p|²/m is under 0.01 eV. The first transition at that point whose mean Kane energy is 1 eV or more lies 0.38 eV higher.", "Some polarisation reaches 1 per μm at 2.83 eV, and at 2.98 eV all of them do, a spread of 0.15 eV. The first polarisation lies along b and the last perpendicular to the ab plane, 90° apart.", "Up to 10 eV, the mean ε₂, smoothed by 0.1 eV, has peaks of 9.3 at 3.3 eV, 5.3 at 4.5 eV and 7.6 at 6.3 eV.", "The mean index rises by 0.2792 from 656 to 486 nm, for an Abbe number of 5.8, which doesn't count, since the crystal absorbs at or near those wavelengths.", "Sunlight (AM1.5G) offers 10.6 mA/cm² above the band gap of 2.20 eV, of which a film 500 nm thick on a mirror, with no reflection at its front, absorbs 2.9 by direct transitions. With only the radiative loss of a perfect absorber with that gap, a film's efficiency would be 4.9%. With so indirect a gap a real film also absorbs with a phonon's help, as silicon does, and could be far more efficient.", "Spin–orbit coupling, which is left out, narrows the least direct gap by 0.11 eV, and may move the onsets by as much."]}, "run_times": {"this_property": ["HSE06 single point with band energies (11 atoms, 30 k-points, bands at 4 k-points): 21 s on 16 vCPUs (AMD EPYC).", "r²SCAN+rVV10 single point with independent-particle optics (11 atoms, 63 k-points, 147 bands, k·p interpolation between the k-points): 1.7 min on 4 vCPUs (Intel Xeon).", "r²SCAN+rVV10 single point with independent-particle optics (11 atoms, 63 k-points, 1 k-point for the optics, 36 empty bands): 42 s on 4 vCPUs (Intel Xeon).", "Together these used 15 vCPU-minutes."]}}